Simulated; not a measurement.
{"formula": "NiGe64", "space_group": "R-3m", "property": "electric field gradients and quadrupole couplings", "method": {"name": "r²SCAN", "program": "our DFT code", "known_error": "In our tests on 74 crystals, 83 quadrupole couplings of various elements lay typically 10% from the measured ones, and within 25% four times in five, though small ones can be far off."}, "notes": ["The gradients are for atoms at rest. Vzz is the tensor's principal value of largest size. A coupling is the size of eQVzz/h, for the isotope's tabulated quadrupole moment Q (Stone, IAEA, INDC(NDS)-0833, 2021). A site's number counts its element's sites in the structure's order.", "The gradient at Ni is less sure than the known error says. In our repeats of gradients over 0.3 × 10²¹ V/m² that passed our other checks, our DFT code's and VASP's sizes differed by over a quarter at 17 of 48 sites of Ni and 12 of 44 of Ir, against 4% of all others.", "The remaining notes are on the crystal's structure and ground state.", "In an intermetallic compound, boride, carbide or silicide of a transition metal, the gap in r²SCAN can be too wide as well as too narrow."], "caution": "Some of these results are doubtful; see the notes after them.", "values": {"sites": {"Ni": {"Vzz_1e21_V_per_m2": 2.11, "asymmetry": 0.0, "isotope": "61Ni", "quadrupole_coupling_size_MHz": 8.27, "highest_NQR_line_MHz": 4.13}, "Ge1": {"Vzz_1e21_V_per_m2": 0.55, "asymmetry": 0.0, "Vzz_axis": "along c (towards a neighbouring Ge)", "isotope": "73Ge", "quadrupole_coupling_size_MHz": 2.59, "highest_NQR_line_MHz": 0.432}, "Ge2": {"Vzz_1e21_V_per_m2": -0.149, "asymmetry": 0.0, "Vzz_axis": "along c (towards a neighbouring Ge)", "isotope": "73Ge", "quadrupole_coupling_size_MHz": 0.707, "highest_NQR_line_MHz": 0.118}, "Ge3": {"Vzz_1e21_V_per_m2": -0.22, "asymmetry": 0.81, "Vzz_axis": "at 15° to its shortest bond (to Ge)", "isotope": "73Ge", "quadrupole_coupling_size_MHz": 1.03, "highest_NQR_line_MHz": 0.162}, "Ge4": {"Vzz_1e21_V_per_m2": -0.078, "asymmetry": 0.91, "Vzz_axis": "at 32° to its shortest bond (to Ge)", "isotope": "73Ge", "quadrupole_coupling_size_MHz": 0.37, "highest_NQR_line_MHz": 0.057}, "Ge5": {"Vzz_1e21_V_per_m2": -0.43, "asymmetry": 0.18, "Vzz_axis": "at right angles to c", "isotope": "73Ge", "quadrupole_coupling_size_MHz": 2.02, "highest_NQR_line_MHz": 0.336}, "Ge6": {"Vzz_1e21_V_per_m2": -3.0, "asymmetry": 0.34, "Vzz_axis": "towards a neighbouring Ge", "isotope": "73Ge", "quadrupole_coupling_size_MHz": 14.2, "highest_NQR_line_MHz": 2.35}, "Ge7": {"Vzz_1e21_V_per_m2": 0.62, "asymmetry": 0.13, "Vzz_axis": "towards a neighbouring Ge", "isotope": "73Ge", "quadrupole_coupling_size_MHz": 2.95, "highest_NQR_line_MHz": 0.491}, "Ge8": {"Vzz_1e21_V_per_m2": 2.24, "asymmetry": 0.26, "Vzz_axis": "towards a neighbouring Ge", "isotope": "73Ge", "quadrupole_coupling_size_MHz": 10.6, "highest_NQR_line_MHz": 1.76}, "Ge9": {"Vzz_1e21_V_per_m2": 0.28, "asymmetry": 0.59, "Vzz_axis": "at 80° to its shortest bond (to Ge)", "isotope": "73Ge", "quadrupole_coupling_size_MHz": 1.34, "highest_NQR_line_MHz": 0.216}, "Ge10": {"Vzz_1e21_V_per_m2": 0.27, "asymmetry": 0.72, "Vzz_axis": "at 22° to its shortest bond (to Ge)", "isotope": "73Ge", "quadrupole_coupling_size_MHz": 1.27, "highest_NQR_line_MHz": 0.203}}}, "structure": {"cell": {"a": 16.068, "c": 19.728}, "sites": [["Ni", "3a", 0, 0, 0], ["Ge", "6c", 0, 0, 0.1866], ["Ge", "6c", 0, 0, 0.3117], ["Ge", "18h", 0.0832, 0.9168, 0.354], ["Ge", "18h", 0.0832, 0.9168, 0.4788], ["Ge", "18h", 0.0838, 0.9162, 0.8534], ["Ge", "18h", 0.0851, 0.9149, 0.9778], ["Ge", "18h", 0.1665, 0.8335, 0.1475], ["Ge", "18h", 0.1663, 0.8337, 0.6438], ["Ge", "36i", 0.0003, 0.2503, 0.687], ["Ge", "36i", 0.0005, 0.2505, 0.8116]], "relaxed_in": "r²SCAN", "starting_structure": "a calculated one from the Open Quantum Materials Database"}, "ground_state": {"method": "r²SCAN", "program": "our DFT code", "energy_above_hull_meV_per_atom": 29, "magnetic_order": "none"}, "notes_on_the_results": {"notes": ["At Ge3, a coarser mesh of k-points changes the gradient by 5%.", "By Löwdin's projections, Ge6's p orbital along the axis of Vzz holds 0.95 electrons, and the two across it 0.90 each on average; Ge7's p orbital along the axis of Vzz holds 0.89 electrons, and the two across it 0.90 each on average; Ge8's p orbital along the axis of Vzz holds 0.86 electrons, and the two across it 0.90 each on average. These counts move charge from anions to cations, so they compare only between sites with like neighbours, and to about 0.03 electron. In our tests an imbalance of under 0.2 electron followed the gradient poorly.", "Where the asymmetry is near 1, Vzz's sign and axis say little."]}, "run_times": {"this_property": ["Our DFT code, r²SCAN single point with electric field gradients, 2 runs (65 atoms): 2.4 min (54 k-points) and 3.2 min (108 k-points) on 16 vCPUs (Intel Xeon).", "Our DFT code, r²SCAN single point (65 atoms, 80 k-points): 7.0 min on 16 vCPUs (Intel Xeon).", "Together these used 3.4 vCPU-hours."]}}